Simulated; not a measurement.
{"formula": "AcPdTeO6", "space_group": "P-31c", "property": "electric field gradients and quadrupole couplings", "method": {"name": "r²SCAN", "program": "dft", "known_error": "In our tests on 74 crystals, none a known magnet or with a U, 83 quadrupole couplings lay typically 10% from the measured ones, but small ones can be far off, and in four salts with nearly degenerate d orbitals Fe's Mössbauer splittings were mostly 1.6 to 3 times too large."}, "notes": ["The gradients are for atoms at rest. Vzz is the tensor's principal value of largest size. A coupling is the size of eQVzz/h, for the isotope's tabulated quadrupole moment Q (Stone, IAEA, INDC(NDS)-0833, 2021).", "Spin–orbit coupling is left out, which can move the gradients at and beside Te. In our tests it moved some heavy elements' by next to nothing, and Bi's in Bi₂Se₃ by over half.", "We haven't compared a gradient at Ac with measurement, so the known error doesn't cover it.", "The remaining notes are on the crystal's structure and ground state.", "r²SCAN can choose the wrong magnetic order, or give one to a crystal that really has none."], "caution": "Some of these results are doubtful; see the notes after them.", "values": {"sites": {"Pd": {"Vzz_1e21_V_per_m2": null}, "Ac": {"Vzz_1e21_V_per_m2": -26.9, "asymmetry": 0.18}, "Te": {"Vzz_1e21_V_per_m2": -2.96, "asymmetry": 0.84}, "O": {"Vzz_1e21_V_per_m2": -11.7, "asymmetry": 0.65, "isotope": "17O", "quadrupole_coupling_size_MHz": 7.26, "highest_NQR_line_MHz": 2.04}}}, "structure": {"cell": {"a": 5.339, "c": 10.706}, "sites": [["Pd", "2c", "1/3", "2/3", 0.25], ["Ac", "2b", 0, 0, 0], ["Te", "2d", "2/3", "1/3", 0.25], ["O", "12i", 0.024, 0.3824, 0.6468]], "relaxed_in": "r²SCAN", "starting_structure": "a calculated one from the Alexandria database"}, "ground_state": {"method": "r²SCAN", "program": "dft", "energy_above_hull_meV_per_atom": 13, "magnetic_order": "antiferromagnetic"}, "notes_on_the_results": {"notes": ["In 10²¹ V/m², Vzz comes out as +13.3 (asymmetry 0.01) at Pd. That isn't given as a value, since it's what is left of large parts that cancel, on which our codes have disagreed.", "By Löwdin's projections, O's p orbital along the axis of Vzz holds 1.85 electrons, and the two across it 1.55 each on average. These counts move charge from anions to cations, so they compare only between sites with like neighbours, and to about 0.03 electron. In our tests such counts followed large changes of a gradient, but not always those of about 10%.", "The gradients are those of the magnetic state, whose order, uneven filling of the orbitals or slight distortion can give a site a gradient or an asymmetry that the structure's symmetry forbids. Where it makes a site's atoms differ, the largest is given. Vzz runs from −11.7 to +9.8 at O. An NQR line leaves out the hyperfine field of that order, which would split it.", "Where the asymmetry is near 1, Vzz's sign and axis say little.", "The remaining notes are on the crystal's structure and ground state.", "A distortion to a lower symmetry strains the crystal by up to 1.7% and shifts atoms by up to 0.09 Å, which is averaged out in the structure that is given.", "Without a U, the gap in r²SCAN of a compound with moments on an open d shell can be several times too narrow."]}, "run_times": {"this_property": ["r²SCAN single point with electric field gradients (36 atoms, 72 k-points, spin-polarised): 80 s on 16 vCPUs (Intel Xeon).", "r²SCAN single point (36 atoms, 72 k-points, spin-polarised): 2.0 min on 16 vCPUs (Intel Xeon).", "Together these used 54 vCPU-minutes."]}}